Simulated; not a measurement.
{"property": "capture of carriers at a defect's level", "host": "α-Al₂O₃", "formula": "Al2O3", "space_group": "R-3c", "defect": "Ga on a site of Al next to an interstitial H", "symbol": "Ga_Al–H_i", "level": "(+1/0)", "method": "Every value is calculated by DFT, and not measured, in our plane-wave PAW DFT code. Each is under its method's name: the screened hybrid HSE06; DD-r²SCAN, which is r²SCAN with a share of 1/ε∞ = 0.322 of unscreened exact exchange; the middle-range hybrid HISS; or plain r²SCAN, whose gap is too narrow. The cell has 190 sites, on r²SCAN's lattice, with one mean-value k-point and smooth cutoffs centred on 510 eV (HSE06 and HISS) and 540 eV (DD-r²SCAN and r²SCAN). Each charge's start came from a search of many sites, shapes and spins in r²SCAN and HSE06, on an earlier build. HSE06 relaxed those starts. To find two states that a downhill path joins, one charge's structure is then given the other charge and relaxed. Each method relaxed both states at those spins, and followed each along the line through the minima, with closed shells kept unpolarised. Lower electronic states were searched for at both minima's structures, and not at the other points. The points take a looser SCF tolerance than the default, which moved a test's energy by under 0.2 meV. Where the carrier leaves its orbital on the defect, the difference of the two curves is extended as a straight line. Levels have Kumagai and Oba's correction (Phys. Rev. B 89, 195205), and count from that method's own band edges. The ions beyond the cell are added, as a second vibration that a point charge displaces, to the relaxation energies, Huang–Rhys factors, light, barriers and cross-sections. Cross-sections follow Alkauskas, Yan and Van de Walle (Phys. Rev. B 90, 075202), on each method's anharmonic curves. All take HSE06's electron–phonon coupling with the bands within 26 meV of the edge, uncorrected for the cell's charge, and a point charge's Sommerfeld factor at HSE06's harmonic mean mass. That analysis is by our own code. There is no spin–orbit coupling, dispersion term, vibrational entropy or narrowing of the gap by vibrations.", "lab_check": {"result": "This kind missed most of the marks that were set before it was compared with measurements. Only its levels passed. The figures are HSE06's, mostly for Si, Ge and GaN, and no gate oxide or silicon nitride was checked.", "levels": "Passed in HSE06 and DD-r²SCAN, and missed in the other two. 55 of 57 were found, and missed by 0.13 eV on average (10% of the gap), and by up to 0.67. DD-r²SCAN's missed by 0.13, HISS's by 0.18 and r²SCAN's by 0.28. Differences within a host missed by 0.14 eV, which is 90% of their mean size, though those over 0.2 eV had the right sign in 93% of pairs. The only three in oxides (Ga₂O₃ and ZnO) were all about 0.4 eV too shallow (34 to 71% of their depth). HSE06's gaps of GaN and AlN are 8% too narrow, and the other hybrids' 5 to 16% too wide. Oxides' gaps may be further off.", "relaxation_energies": "Missed. 20 were too large by 0.17 eV on average (53% of the measured mean), as an offset and not a factor, and the other hybrids' were larger still. In GaN about 0.07 eV of that comes from how the measured ones are defined. Changes within a host were good to 28%, and those over 0.1 eV had the right sign in 96% of pairs. Ten phonon energies were 37% too low, largely as they leave out the ions beyond the cell.", "light": "Missed. All 16 energies were too low, by 0.45 eV on average (17%; DD-r²SCAN's missed by 12% and HISS's by 11%) and by up to 1.3 in ZnO, though changes over 0.2 eV within a host all had the right sign. Ten widths in GaN were within 11% on average, but their order was unreliable.", "cross_sections": "Missed badly. 30 of 44 got a value. The 16 that release under three times their relaxation energy were off by a median factor of 10, and by up to 10⁵. The other 14 were off by a median factor of about 6,000, and by up to 10¹⁰ or more, nearly all too low, as were all 7 at attractive centres.", "barriers": "Missed. The cross-sections' own had a value for only 11, which missed by 0.02 eV on average, or as much as their size. Of the 16 classical barriers on the curves, 8 were under 0.1 eV, and the rest were 0.12 to 2.3 eV. So a high barrier or a small cross-section here doesn't show that the real capture is slow."}, "known_error": "A random sample, of 69 levels of 25 defects, was repeated in HSE06 in a cell about twice as large, at one k-point. In gaps over 2 eV the levels moved by 0.3% of the gap on average, the relaxation energies by 1.5% of their mean and the barriers by 5% of theirs. In narrower gaps those were 1.3%, 7% and 27%, the last mostly in a few cases. Cross-sections typically moved under twofold, but at worst by over 10⁵ (in Ge). By the later, fuller set of those repeats, about one in nine distances between the minima, and one in seven Huang–Rhys factors, moved by 10% or more. Searching 26 crossings in all coordinates changed their barriers by about 20% of their mean, and lowered 5 by over 0.1 eV. In a small cell, VASP's HSE06 repeated 172 sums of the two relaxation energies to 0.3% of their mean in the wider gaps, and to 0.5% in the narrower. In one more it ended in another electronic state, and was 55% higher. A barrier that rests on an extended curve is rough. Searching 61 defects again, with three times the random moves, found a lower state at 7 of their 183 stable charges (4%).", "definitions": "Q is the mass-weighted distance along the straight line from the higher charge's minimum (x = 0) to the lower's (x = 1). A charge's relaxation energy is its energy at the other's structure above its own minimum. Its phonon energy is from the cell's curvature along Q about that minimum, and its Huang–Rhys factor counts the phonons in its relaxation. A barrier on the curves is the least classical energy at which the two states meet, with the carrier at its band's edge. Tunnelling or a crossing off the line can make a real activation energy far lower, and a repulsive centre's field adds to it. Marcus's is (released − λ)²/4λ, for the mean relaxation energy λ, where the two are within twofold. A capture is inverted if it releases more than the final charge's relaxation energy. Light's energies are vertical ones, between the level and that band's edge. They're given where they lie in the gap and both charges keep the carrier on the defect, and don't show that it glows. A width is at half height, for a Gaussian. It takes one vibration along the line for all those in the cell, and so is narrower than they would give wherever soft and stiff ones both take part. A cross-section is for direct capture by many phonons alone, into one final structure, and is the coefficient over √(3kT/m), with the density-of-states mass. It leaves out capture through excited or hydrogen-like states, other vibrations, Auger capture and light, so a real one can be far larger. The carrier is taken to be in its band, though many oxides trap holes by themselves. A host's atom between the sites, with an empty site beside it, has sometimes just swung aside by about 1 Å, with its bonds whole. A small v is a vacancy.", "notes_with_values_in_HSE06_unless_they_name_another_method": ["Some of these results are doubtful; see the notes after them."], "band_gap_eV": {"HSE06": 8.11, "DD-r²SCAN": 10.15, "HISS": 9.45, "r²SCAN": 7.15}, "level_above_valence_band_eV": {"HSE06": 5.98, "DD-r²SCAN": 7.02, "HISS": 6.72, "r²SCAN": 4.99}, "distance_between_the_minima_u½Å": {"HSE06": 2.21, "DD-r²SCAN": 2.2, "HISS": 2.2, "r²SCAN": 2.22}, "longest_move_of_an_atom_Å": {"HSE06": 1.03, "DD-r²SCAN": 1.03, "HISS": 1.03, "r²SCAN": 1.03}, "part_of_each_relaxation_energy_from_ions_beyond_the_cell_eV": 0.39, "states": [{"charge": 1, "net_spin_μB": 0, "structure_in_HSE06": "One Ga lies on a 6-fold site of Al, with 6 O at 1.90 to 2.03 Å and 1 H at 2.42 Å. One H lies between the sites, with 1 O at 0.99 Å. Those two atoms are 2.42 Å apart.", "relaxation_energy_eV": {"HSE06": 4.33, "DD-r²SCAN": 4.69, "HISS": 4.77, "r²SCAN": 3.98}, "phonon_energy_meV": {"HSE06": 161, "DD-r²SCAN": 171, "HISS": 171, "r²SCAN": 158}, "Huang_Rhys_factor": {"HSE06": 28.0, "DD-r²SCAN": 29.0, "HISS": 29.0, "r²SCAN": 26.0}}, {"charge": 0, "net_spin_μB": 1, "structure_in_HSE06": "One Ga lies on a 6-fold site of Al, with 1 H at 1.86 Å and 6 O at 1.93 to 2.04 Å. One H lies between the sites, with 1 Ga at 1.86 Å, 1 Al at 1.96 Å and 6 O at 2.02 to 2.07 Å. Those two atoms are 1.86 Å apart.", "relaxation_is_a_rough_one_from_an_extended_curve_in": "HSE06, DD-r²SCAN, HISS and r²SCAN", "relaxation_energy_eV": {"HSE06": 4.1, "DD-r²SCAN": 4.3, "HISS": 4.33, "r²SCAN": 4.03}, "phonon_energy_meV": {"HSE06": 70, "DD-r²SCAN": 72, "HISS": 72, "r²SCAN": 70}, "Huang_Rhys_factor": {"HSE06": 57.0, "DD-r²SCAN": 58.0, "HISS": 58.0, "r²SCAN": 56.0}}], "electron_capture": {"reaction": "Ga_Al–H_i(+1) + e⁻ → Ga_Al–H_i(0)", "centre": "attractive", "energy_released_eV": {"HSE06": 2.14, "DD-r²SCAN": 3.12, "HISS": 2.73, "r²SCAN": 2.16}, "barrier_rests_on_an_extended_curve_in": "HSE06, DD-r²SCAN, HISS and r²SCAN", "Marcus's_barrier_eV": {"HSE06": 0.26, "DD-r²SCAN": 0.1, "HISS": 0.18, "r²SCAN": 0.21}, "absorbed_light_that_frees_the_carrier_eV": {"HSE06": 6.47, "DD-r²SCAN": 7.82, "HISS": 7.5, "r²SCAN": 6.15}, "doubts_on_the_cross_section": "An attractive centre often captures much faster through its hydrogen-like states.", "direct_multiphonon_cross_section_at_300_K_cm²": {"HSE06": 4.8e-19, "DD-r²SCAN": 1.6e-16, "HISS": 1.2e-17, "r²SCAN": 7.9e-19}, "its_range_among_the_hybrids_in_decades": 2.5, "in_HSE06": {"coupling_eV_per_u½Å": 0.0089, "coupling_taken_at": "Ga_Al–H_i(0)", "Sommerfeld_factor_at_300_K": 10.0, "coefficient_at_300_K_cm³_per_s": 9.1e-12, "cross_section_cm²": {"150 K": 8.3e-19, "450 K": 6.3e-19}, "its_activation_energy_near_300_K_eV": 0.0}}, "hole_capture": {"reaction": "Ga_Al–H_i(0) + h⁺ → Ga_Al–H_i(+1)", "centre": "neutral", "energy_released_eV": {"HSE06": 5.98, "DD-r²SCAN": 7.02, "HISS": 6.72, "r²SCAN": 4.99}, "barrier_on_the_curves_eV": {"HSE06": "not found, as the level stops moving", "DD-r²SCAN": "not found, as the level stops moving", "HISS": "not found, as the level stops moving", "r²SCAN": "not found, as the level stops moving"}, "Marcus's_barrier_eV": {"HSE06": 0.18, "DD-r²SCAN": 0.36, "HISS": 0.26, "r²SCAN": 0.06}, "emitted_light_eV": {"HSE06": 1.64, "DD-r²SCAN": 2.33, "HISS": 1.94, "r²SCAN": 1.01}, "no_cross_section": "The curves give none."}, "agreement_between_methods": {"the_level_lies": {"in the gap's upper half": "HSE06, DD-r²SCAN, HISS and r²SCAN"}, "the_electron's_capture_is": {"not inverted": "HSE06, DD-r²SCAN, HISS and r²SCAN"}, "the_hole's_capture_is": {"inverted": "HSE06, DD-r²SCAN, HISS and r²SCAN"}, "range_of_λ_among_the_hybrids_as_percent_of_its_mean": 8}, "atoms_in_HSE06": {"orbital_that_takes_the_carrier": "By Löwdin's projections at x = 0.44 and one k-point, which can make like atoms differ, it has 45% on H1 (mostly s), 19% on O1 (mostly p) and 8% on O2 (mostly p), and 1% on the half of the atoms that is furthest from the defect.", "bonds_and_near_distances_that_change_most_Å_from_+1_to_0": ["O1–H1 0.987 → 2.023", "Ga1–H1 2.423 → 1.861", "O1–Al5 2.189 → 1.958", "O1–Al1 2.187 → 1.986", "Al4–O2 2.083 → 1.942", "O10–Al2 1.849 → 1.958"], "columns": "atom | place at x = 0, in Å from the defect's middle | move to x = 1, in Å | moments at x = 0 and 1, in μB | Bader charges likewise", "nearest_atoms": ["Ga1 | -0.09 0.50 -1.10 | -0.01 -0.02 0.05 | 0.00 0.08 | 2.04 2.01", "H1 | 0.09 -0.50 1.10 | -0.20 0.97 -0.29 | 0.00 0.40 | 0.61 -0.05", "O1 | 0.64 -0.86 1.84 | 0.01 -0.18 0.08 | 0.00 0.06 | -1.55 -1.71", "O2 | -0.98 -0.95 -0.18 | -0.10 -0.05 -0.10 | 0.00 0.07 | -1.60 -1.61", "O3 | -0.85 2.01 -0.24 | -0.04 0.05 -0.03 | 0.00 0.07 | -1.61 -1.61", "O4 | 1.62 0.36 -0.25 | 0.05 0.00 -0.02 | 0.00 0.07 | -1.62 -1.61", "O5 | 0.63 1.77 -2.46 | 0.00 0.00 0.01 | 0.00 0.00 | -1.65 -1.65", "O6 | -1.58 0.45 -2.45 | 0.00 0.01 -0.01 | 0.00 0.00 | -1.65 -1.65", "O7 | 0.65 -0.80 -2.46 | 0.00 0.00 0.01 | 0.00 0.00 | -1.65 -1.65", "Al1 | -0.11 -2.43 0.52 | 0.01 0.13 0.07 | 0.00 0.01 | 2.58 2.59", "Al2 | -0.13 0.59 2.88 | 0.02 -0.11 -0.11 | 0.00 0.05 | 2.59 2.58", "O8 | -1.73 0.58 1.92 | -0.06 0.00 0.01 | 0.00 0.06 | -1.72 -1.71", "Al3 | 2.38 -0.88 1.01 | -0.08 -0.02 0.05 | 0.00 0.01 | 2.59 2.59", "O9 | 0.82 1.86 1.92 | 0.02 0.02 0.01 | 0.00 0.06 | -1.72 -1.71", "Al4 | -2.50 -0.91 -1.59 | 0.01 0.00 0.00 | 0.00 0.00 | 2.59 2.59", "Al5 | -0.16 -2.31 3.28 | 0.06 0.03 -0.04 | 0.00 0.00 | 2.59 2.59", "O10 | -0.86 1.76 4.11 | 0.02 -0.02 -0.04 | 0.00 0.00 | -1.73 -1.73"]}, "curves_in_HSE06": {"columns": "x | Q in u½Å | the cell's energy in eV above its own minimum, of Ga_Al–H_i(+1) | of Ga_Al–H_i(0). Brackets mark a point that the curve leaves out, as one charge's electrons are changing their state there or before it, and a dash one that wasn't obtained.", "points": ["-0.39 | -0.86 | 2.476 | (4.666)", "-0.28 | -0.61 | 1.372 | (3.557)", "-0.18 | -0.40 | 0.608 | (2.783)", "-0.10 | -0.23 | 0.183 | (2.342)", "0.00 | 0.00 | 0.000 | (2.118)", "0.11 | 0.25 | 0.178 | (2.147)", "0.22 | 0.49 | 0.617 | (1.997)", "0.33 | 0.74 | 1.190 | 1.523", "0.44 | 0.98 | 1.798 | 1.028", "0.56 | 1.23 | 2.379 | 0.628", "0.67 | 1.47 | 2.892 | 0.337", "0.78 | 1.72 | 3.324 | 0.144", "0.89 | 1.97 | 3.670 | 0.035", "1.00 | 2.21 | 3.939 | 0.000", "1.22 | 2.70 | 4.300 | 0.135", "1.47 | 3.25 | 4.559 | 0.612", "1.70 | 3.76 | 4.788 | 1.427", "1.92 | 4.25 | 5.111 | 2.605"]}, "host_crystal": {"primitive_cell_Å": ["-4.7596 0.0000 0.0000", "2.3798 -4.1219 0.0000", "-2.3798 1.3740 4.3321"], "supercell_matrix": [[-2, -3, -1], [0, 2, -1], [3, 0, -1]], "nearest_image_Å": 12.7, "means_over_directions_in_r²SCAN": {"optical_permittivity": 3.1, "static_permittivity": 10.1, "mean_longitudinal_optical_phonon_meV": 108}, "masses_of_one_band_and_valley_in_HSE06": {"electron": {"density_of_states": 0.38, "harmonic_mean": 0.38}, "hole": {"density_of_states": 2.1, "harmonic_mean": 0.9}}}, "notes_on_the_results": {"notes_with_values_in_HSE06_unless_they_name_another_method": ["This Ga_Al–H_i(+1) lies 0.15 eV above the lowest that was found at that charge, and so is metastable. The level between the two charges' lowest states is at 6.13 eV from the valence band's edge.", "Ga_Al–H_i(0) is never the lowest charge (a negative U), by at least 0.80 eV: +1 and -1 are equal at 5.33 eV from the valence band's edge.", "In HSE06, DD-r²SCAN, HISS and r²SCAN the level stops moving along the line before it reaches the valence band. An excited state, which an extended curve may follow, or other motions could still take it there, so this doesn't show that holes are captured slowly.", "In HSE06 and r²SCAN the curves leave out one or more points at or between the minima, from where the energy or slope breaks from their trend, so barriers beyond that are less sure.", "In HSE06, DD-r²SCAN, HISS and r²SCAN an atom moves by over 0.6 Å, so one straight vibration describes the change only roughly."]}, "run_times": ["HSE06 relaxation and search for lower electronic states in our DFT code, 4 runs (191 atoms): 25 to 39 s each on one H100.", "HSE06 in our DFT code: both charges' relaxations, the points of both curves, and the searches for lower electronic states (191 atoms): 183 s on one H100.", "HSE06 relaxation of the perfect supercell, and band edges in the primitive cell, in our DFT code (190 atoms): 22 s on one H200.", "HSE06 electron–phonon couplings with the band edges in our DFT code (191 atoms): 88 s on one H100.", "DD-r²SCAN in our DFT code: both charges' relaxations, the points of both curves, and the searches for lower electronic states (191 atoms): 227 s on one H100.", "DD-r²SCAN relaxation of the perfect supercell, and band edges in the primitive cell, in our DFT code (190 atoms): 14 s on one H200.", "HISS in our DFT code: both charges' relaxations, the points of both curves, and the searches for lower electronic states (191 atoms): 255 s on one H100.", "HISS relaxation of the perfect supercell, and band edges in the primitive cell, in our DFT code (190 atoms): 28 s on one H200.", "r²SCAN in our DFT code: both charges' relaxations, the points of both curves, and the searches for lower electronic states (191 atoms): 920 s on 32 vCPUs (AMD EPYC 9755).", "r²SCAN relaxation of the perfect supercell, and band edges in the primitive cell, in our DFT code (190 atoms): 12 s on 32 vCPUs (AMD EPYC)."]}